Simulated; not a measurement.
{"formula": "PtGe4", "space_group": "P4/nbm", "property": "electric field gradients and quadrupole couplings", "method": {"name": "r²SCAN", "program": "dft", "known_error": "These runs use's own PAW data, which differ from the ground state's."}, "notes": ["The gradients are for atoms at rest. Vzz is the tensor's principal value of largest size. A coupling is the size of eQVzz/h, for the isotope's tabulated quadrupole moment Q (Stone, IAEA, INDC(NDS)-0833, 2021).", "Spin–orbit coupling is left out, which can move the gradients at and beside Pt. In our tests it moved some heavy elements' by next to nothing, and Bi's in Bi₂Se₃ by over half.", "We haven't compared a gradient at Pt with measurement, so the known error doesn't cover it."], "caution": "Some of these results are doubtful; see the notes after them.", "values": {"sites": {"Pt": {"Vzz_1e21_V_per_m2": 8.7, "asymmetry": 0.0, "Vzz_axis": "along c"}, "Ge": {"Vzz_1e21_V_per_m2": -3.49, "asymmetry": 0.37, "isotope": "73Ge", "quadrupole_coupling_size_MHz": 16.6, "highest_NQR_line_MHz": 2.73}}}, "structure": {"origin_choice": 2, "cell": {"a": 6.012, "c": 4.952}, "sites": [["Pt", "2a", 0.25, 0.25, 0], ["Ge", "8m", 0.0878, 0.9122, 0.2632]], "relaxed_in": "r²SCAN", "starting_structure": "a guess, made by putting other elements into another crystal's structure, and relaxing or resizing it with learned potentials"}, "ground_state": {"method": "r²SCAN", "program": "dft", "energy_above_hull_meV_per_atom": 223, "magnetic_order": "none"}, "notes_on_the_results": {"notes": ["At Pt, a coarser mesh of k-points changes the gradient by 6%.", "By Löwdin's projections in the DFT code, Pt's d orbitals hold 8.85 electrons, and dxy + dx²−y² − (dxz + dyz)/2 − dz² is −0.13, with z along the axis of Vzz. These counts move charge from anions to cations, so they compare only between sites with like neighbours, and to about 0.03 electron. A positive imbalance makes Vzz more positive, but uneven p orbitals, which aren't counted, often outweigh it.", "The gradient at Pt is what is left of large parts that cancel.", "At Ge, a coarser mesh of k-points may change the gradient by up to a quarter, or by 0.04 × 10²¹ V/m² where it is small.", "The remaining notes are on the crystal's structure and ground state.", "Another structure of this formula, one built by analogy with a form of PtSn₄, in space group Ccce, lies 60 meV per atom below the crystal."]}, "run_times": {"this_property": ["r²SCAN single point with electric field gradients (10 atoms, 2,156 k-points): 95 s on 4 vCPUs (Intel Xeon).", "r²SCAN single point with electric field gradients on a coarser k-mesh as a check (10 atoms, 1,024 k-points): 89 s on 4 vCPUs (Intel Xeon).", "r²SCAN single point (10 atoms, 490 k-points): 21 s on 4 vCPUs (AMD EPYC).", "Together these used 14 vCPU-minutes."]}}